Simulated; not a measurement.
{"formula": "ScMnCu4Zn2", "space_group": "P4/mmm", "property": "magnetic ground state among collinear orders", "method": {"name": "r²SCAN", "program": "dft", "known_error": "On metals of V to Ni other than oxides and halides in our tests, it told rightly whether a magnet has a net moment or is an antiferromagnet in 82 of 96, made strong magnets' net moments 14% too large on average, and gave moments to 13 of 22 that have no magnetic order. Its competing phases and elements may have used any of our builds. Put on one zero, their energies agreed within 0.13 meV per atom in nine of ten, but about one magnetic run in fifty ended in another state."}, "notes": ["The moments are spins alone, and a site's is that within a sphere whose radius is about 0.4 of its atom's shortest bond.", "A label such as Zn1 counts that element's sites, in the structure's order.", "Plain r²SCAN's moments in the antiferromagnetic metals that we tested were about right where the measured ones are large, but 1 to 2 μB too high where those are about 2 μB or less. Plain r²SCAN also gives moments, small or large, to many metals that have no magnetic order."], "caution": "Some of these results are doubtful; see the notes after them.", "structure": {"cell": {"a": 4.272, "c": 5.969}, "sites": [["Sc", "1a", 0, 0, 0], ["Mn", "1d", 0.5, 0.5, 0.5], ["Cu", "4i", 0, 0.5, 0.2665], ["Zn", "1b", 0, 0, 0.5], ["Zn", "1c", 0.5, 0.5, 0]], "relaxed_in": "r²SCAN", "starting_structure": "a calculated one from the Open Quantum Materials Database"}, "values": {"magnetic_order": "antiferromagnetic", "kind_of_order_is_decided_in_this_method": true, "net_moment_μB_per_formula_unit": 0.0, "site_moments_μB": {"Mn": [3.83, -3.83], "Zn1": [0.03, -0.03]}, "list_of_orders": [{"order": "the ground state's order (spins opposed in none of the Mn–Mn pairs at 4.27 Å and all at 5.97 Å)", "energy_meV_per_magnetic_atom": -36}, {"order": "spins opposed in half of the Mn–Mn pairs at 4.27 Å and none at 5.97 Å", "energy_meV_per_magnetic_atom": -15.2}, {"order": "spins opposed in all of the Mn–Mn pairs at 4.27 Å and none at 5.97 Å", "energy_meV_per_magnetic_atom": -10.2}, {"order": "parallel spins", "energy_meV_per_magnetic_atom": 0}]}, "ground_state": {"method": "r²SCAN", "program": "dft", "energy_above_hull_meV_per_atom": 72}, "notes_on_the_results": {"notes": ["By their coarse meshes of k-points, the list's energies can be several meV off.", "Spins are parallel out to 4.27 Å, and opposed in all of the Mn–Mn pairs at 5.97 Å and in none at 6.04 Å. The spins form alternating (001) layers, 6.0 Å apart.", "This is the lowest state found from six collinear starts. The list's distances and energies, per Mn, are from rougher runs with fewer k-points, on the structure relaxed from parallel spins. With the full k-points, and relaxed only where that promised a gain, this state lies 51 meV per Mn below parallel spins. Relaxing this order promised next to no gain, so its structure is the one to which the parallel start relaxed. The list leaves out further states, from +27 up."]}}